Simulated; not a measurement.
{"series": "Capture at the (+1/0) level of defects on a site of Sc in bixbyite Sc₂O₃", "what_changes": "the atom that is put in", "about": "These values are gathered from the members' own records, and the series may have further members that aren't given here. A pair of members is compared in the methods that have both. The methods disagree on it if two put it in opposite orders, each by more than any stated margin, and it's otherwise too close to tell if one is within that margin. Signs are counted likewise. A percentage is null where the mean size is within the margin. Agreement between methods doesn't show that they're right.", "quantities": [{"quantity": "the level above the valence band, in eV", "methods_and_checks": ["DFT, in supercells of 120 to 224 sites, with the screened hybrid HSE06, r²SCAN with 1/ε∞ of exact exchange (DD-r²SCAN), the middle-range hybrid HISS and plain r²SCAN. Each has its own band edges and its own curves, along the line between the two charges' minima. A small v is a vacancy. HSE06's levels passed their lab check, missing 55 measured ones, mostly in Si, Ge and GaN, by 0.13 eV on average (10% of the gap), while HISS's and r²SCAN's failed it. HSE06's differences within a host missed by 0.14 eV, nearly their own mean size, its only three in oxides were about 0.4 eV too shallow, and no gate oxide or silicon nitride was checked."], "members": [{"member": "v_Sc", "note": "Its own record has further notes.", "HSE06": 0.9, "DD-r²SCAN": 1.49, "HISS": 1.49, "r²SCAN": 0.25}, {"member": "Mg_Sc", "note": "Its own record has further notes. It's outside the gap in r²SCAN. The search for starts, in HSE06 or r²SCAN, met a state well under its own lowest Mg_Sc(+1), at this charge or another, in which the host had rearranged further or another defect had formed. That state wasn't taken as a start. The search for starts, in HSE06 or r²SCAN, met a state well under its own lowest Mg_Sc(0), at this charge or another, in which the host had rearranged further or another defect had formed. That state wasn't taken as a start.", "HSE06": 0.52, "DD-r²SCAN": 1.06, "HISS": 1.02, "r²SCAN": -0.03}, {"member": "Zr_Sc", "HSE06": 5.24, "DD-r²SCAN": 5.8, "HISS": 5.97, "r²SCAN": 4.38}], "agreement": {"margin": 0.03, "all methods": {"on_each_member's_sign": {"agree": 2, "disagree": 0, "too_close_to_tell": 1}, "on_each_pair's_order": {"agree": 3, "disagree": 0}}, "DD-r²SCAN against HSE06": {"on_each_member's_sign": {"agree": 3, "disagree": 0}, "on_each_pair's_order": {"agree": 3, "disagree": 0}, "mean_difference": 0.563, "mean_absolute_difference_as_percent_of_the_mean_size": 25.4, "mean_absolute_difference_in_changes_between_members_as_percent_of_their_mean_size": 1.1}, "HISS against HSE06": {"on_each_member's_sign": {"agree": 3, "disagree": 0}, "on_each_pair's_order": {"agree": 3, "disagree": 0}, "mean_difference": 0.607, "mean_absolute_difference_as_percent_of_the_mean_size": 27.3, "mean_absolute_difference_in_changes_between_members_as_percent_of_their_mean_size": 4.9}, "r²SCAN against HSE06": {"on_each_member's_sign": {"agree": 2, "disagree": 0, "too_close_to_tell": 1}, "on_each_pair's_order": {"agree": 3, "disagree": 0}, "mean_difference": -0.687, "mean_absolute_difference_as_percent_of_the_mean_size": 30.9, "mean_absolute_difference_in_changes_between_members_as_percent_of_their_mean_size": 6.6}}}, {"quantity": "the mean of the two charges' relaxation energies, in eV", "methods_and_checks": ["DFT, in supercells of 120 to 224 sites, with the screened hybrid HSE06, r²SCAN with 1/ε∞ of exact exchange (DD-r²SCAN), the middle-range hybrid HISS and plain r²SCAN. Each has its own band edges and its own curves, along the line between the two charges' minima. A small v is a vacancy. These missed their lab check: 20 in HSE06, mostly in GaN, were too large by 0.17 eV on average (53% of their mean), as an offset and not a factor, though changes within a host were good to 28%."], "members": [{"member": "v_Sc", "note": "Its own record has further notes. r²SCAN's rests on an extended curve. In HSE06, DD-r²SCAN, HISS and r²SCAN v_Sc(0) changes its electronic state on the way to the conduction band, probably as its remaining hole hops to the carrier's atom.", "HSE06": 1.11, "DD-r²SCAN": 1.26, "HISS": 1.4, "r²SCAN": 0.71}, {"member": "Mg_Sc", "note": "Its own record has further notes. HSE06's, DD-r²SCAN's, HISS's and r²SCAN's rest on an extended curve.", "HSE06": 1.15, "DD-r²SCAN": 1.35, "HISS": 1.48}, {"member": "Zr_Sc", "note": "HSE06's, DD-r²SCAN's, HISS's and r²SCAN's rest on an extended curve.", "HSE06": 1.27, "DD-r²SCAN": 1.31, "HISS": 1.34, "r²SCAN": 1.06}]}, {"quantity": "the classical barrier to capturing a hole, in eV, where the level is in the gap and the curves give one under 2.5", "methods_and_checks": ["DFT, in supercells of 120 to 224 sites, with the screened hybrid HSE06, r²SCAN with 1/ε∞ of exact exchange (DD-r²SCAN), the middle-range hybrid HISS and plain r²SCAN. Each has its own band edges and its own curves, along the line between the two charges' minima. A small v is a vacancy. These missed their lab check: half of 16 in HSE06 were 0.12 to 2.3 eV where the measured activation energy is under 0.09, so a high one doesn't show that the real capture is slow."], "members": [{"member": "v_Sc", "note": "Its own record has further notes. DD-r²SCAN's, HISS's and r²SCAN's rest on an extended curve.", "HSE06": 0.0, "DD-r²SCAN": 0.02, "HISS": 0.0, "r²SCAN": 0.05}, {"member": "Mg_Sc", "note": "Its own record has further notes. HSE06's, DD-r²SCAN's and HISS's rest on an extended curve.", "HSE06": 0.07, "DD-r²SCAN": 0.01, "HISS": 0.03}, {"member": "Zr_Sc", "note": "HSE06's is over 2.5."}]}]}